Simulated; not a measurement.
{"formula": "LaNiCu2", "space_group": "Cmcm", "property": "electric field gradients and quadrupole couplings", "method": {"name": "r²SCAN", "program": "our DFT code", "known_error": "In our tests on 74 crystals, 83 quadrupole couplings of various elements lay typically 10% from the measured ones, and within 25% four times in five, though small ones can be far off."}, "notes": ["The gradients are for atoms at rest. Vzz is the tensor's principal value of largest size. A coupling is the size of eQVzz/h, for the isotope's tabulated quadrupole moment Q (Stone, IAEA, INDC(NDS)-0833, 2021).", "The gradient at Ni is less sure than the known error says. In our repeats of gradients over 0.3 × 10²¹ V/m² that passed our other checks, our DFT code's and VASP's sizes differed by over a quarter at 17 of 48 sites of Ni and 12 of 44 of Ir, against 4% of all others."], "caution": "Some of these results are doubtful; see the notes after them.", "values": {"sites": {"La": {"Vzz_1e21_V_per_m2": 6.96, "asymmetry": 0.03, "isotope": "139La", "quadrupole_coupling_size_MHz": 34.7, "highest_NQR_line_MHz": 7.43}, "Ni": {"Vzz_1e21_V_per_m2": 8.22, "asymmetry": 0.07, "isotope": "61Ni", "quadrupole_coupling_size_MHz": 32.2, "highest_NQR_line_MHz": 16.1}, "Cu": {"Vzz_1e21_V_per_m2": 4.28, "asymmetry": 0.14, "Vzz_axis": "at 69° to its shortest bond (to Ni)", "isotope": "63Cu", "quadrupole_coupling_size_MHz": 22.8, "highest_NQR_line_MHz": 11.4}}}, "structure": {"cell": {"a": 4.04, "b": 9.778, "c": 6.998}, "sites": [["La", "4c", 0, 0.0599, 0.25], ["Ni", "4c", 0, 0.7884, 0.25], ["Cu", "8f", 0, 0.3295, 0.0621]], "relaxed_in": "r²SCAN", "starting_structure": "a calculated one from the Alexandria database"}, "ground_state": {"method": "r²SCAN", "program": "our DFT code", "energy_above_hull_meV_per_atom": 31, "magnetic_order": "none"}, "notes_on_the_results": {"notes": ["Among the atoms of Cu, Vzz lies along 2 different directions.", "By Löwdin's projections, Cu's d orbitals hold 9.73 electrons, and dxy + dx²−y² − (dxz + dyz)/2 − dz² is −0.02, with z along the axis of Vzz. These counts move charge from anions to cations, so they compare only between sites with like neighbours, and to about 0.03 electron. A positive imbalance makes Vzz more positive, but uneven p orbitals, which aren't counted, often outweigh it.", "At La and Ni, a coarser mesh of k-points may change the gradient by up to a quarter, or by 0.04 × 10²¹ V/m² where it is small.", "The remaining notes are on the crystal's structure and ground state.", "Another structure of this formula, one from Alexandria in space group P-1, lies 9 meV per atom below the crystal."]}, "run_times": {"this_property": ["Our DFT code, r²SCAN single point with electric field gradients, 2 runs (8 atoms): 27 s (1,344 k-points) and 62 s (2,880 k-points) on 16 vCPUs (Intel Xeon).", "Our DFT code, r²SCAN single point (8 atoms, 640 k-points): 81 s on 4 vCPUs (Intel Xeon).", "Together these used 29 vCPU-minutes."]}}